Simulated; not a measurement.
{"formula": "FrNpF6", "space_group": "P-1", "property": "magnetic ordering temperature, exchange couplings and magnons", "method": {"name": "r²SCAN+U (U = 1 eV on Np) fit to collinear orders' energies, with a classical Monte Carlo", "program": "The DFT code and UppASD 6.0.2", "known_error": "Our tests had too few crystals with such spins to give its error."}, "notes": ["These values belong to the calculated collinear order, which may well not be the real one, and another order would have others.", "The couplings are from the energies of collinear orders, with the relaxed crystal held. 20 runs were made, in cells of up to 32 atoms. The k-meshes have 18 to 36 points.", "The Curie–Weiss temperature is much rougher than an ordering temperature, and can have the wrong sign where couplings compete.", "With the same couplings, quantum spins S would have mean-field and Curie–Weiss temperatures (S + 1)/S times as large as these classical ones.", "With a U the couplings and magnons may still be too strong. Classical spins order too low, which can hide that in the temperature.", "The remaining notes are on the crystal's structure and ground state.", "Nearly all the compounds of Fr from which the hull is built are copies of like elements' compounds, so a missing competing phase is likelier than usual.", "The ground state's moments on neptunium are the spins alone, without the orbital moments that spin–orbit coupling brings. The real moments on neptunium, and their order, may be quite different, or they may vanish.", "An order of f orbitals can distort a crystal far more here than it really does.", "With spin–orbit coupling a gap in r²SCAN+U is usually too narrow, so it needn't be nearer the real one than the gap without.", "r²SCAN+U can choose the wrong magnetic order, or give one to a crystal that really has none."], "caution": "The crystal's structure or ground state is in some doubt; see the notes after the results.", "values": {"curie_temperature_K": null}, "structure": {"cell": {"a": 5.369, "b": 5.395, "c": 5.662, "alpha": 95.39, "beta": 95.58, "gamma": 96.79}, "sites": [["Fr", "1a", 0, 0, 0], ["Np", "1h", 0.5, 0.5, 0.5], ["F", "2i", 0.1672, 0.3085, 0.5806], ["F", "2i", 0.3161, 0.5801, 0.1826], ["F", "2i", 0.4246, 0.824, 0.6924]], "relaxed_in": "r²SCAN+U (U = 1 eV on Np)", "starting_structure": "a guess, made by putting other elements into another crystal's structure, with its cell estimated from like compounds, by learned potentials and a fit to DFT's volumes"}, "ground_state": {"method": "r²SCAN+U", "program": "dft", "energy_above_hull_meV_per_atom": 0, "magnetic_order": "ferromagnetic", "kind_of_order_is_decided_in_this_method": false}, "notes_on_the_results": {"notes": ["Because of the f moments of Np, none of the figures below is given as a value.", "They are fitted to E = −Σ J e·e over pairs of unit vectors, so a positive J favours parallel spins. There are 7 couplings, out to 8.0 Å, which take in those of longer bonds. Of the couplings, 4 are too small to tell from none, and taken as none. The fit misses the energies by 0.00 meV per spin, where those energies span 0.07 meV per spin. The spins are Np 2.0 μB, by the orders' net moments. Spin–orbit coupling is left out, and the functional describes the f moments of Np badly, so what follows may be far from the truth.", "The chief couplings in meV, each with the first atom's number of such neighbours: Np–Np +0.02 (2 at 5.37 Å), +0.01 (2 at 5.39 Å), 0.00 (2 at 5.66 Å).", "All of one atom's couplings add up to: Np +0.07 meV.", "In the model this order is stable against every small turn, so no spiral, canting or other order lies lower.", "In a classical Monte Carlo (UppASD) it orders at 0.16 K, against 0.25 K in mean field. The Curie–Weiss temperature is +0.25 K for these classical spins.", "Magnons, by UppASD's linear spin-wave theory without anisotropy: their band is 0.13 meV wide, and the stiffness D of ħω = Dq² is 0.26 meV Å², the geometric mean of three principal values that run from 0.09 to 0.48. That is an exchange stiffness A of 0.00 pJ/m.", "The remaining notes are on the crystal's structure and ground state.", "The crystal's relaxation began in space group R-3 with 8 atoms in the primitive cell, and didn't keep that symmetry.", "The magnetic order is undecided, since the lowest states are too close to rank with confidence."]}, "run_times": {"this_property": ["r²SCAN+U single point, 20 runs (spin-polarised): from 18 s (16 atoms, 36 k-points) to 84 s (32 atoms, 18 k-points) on 16 vCPUs (Intel Xeon), summing to 12 min.", "UppASD, classical Heisenberg Monte Carlo temperature scan with the model's ground state and spin waves (1 spin and 3 couplings per cell, supercells of some thousands of spins): 15 s on 16 vCPUs (Intel Xeon).", "Together these used 3.3 vCPU-hours."]}}